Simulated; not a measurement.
{"formula": "Sr4AlNbO8", "space_group": "P2_1/c", "property": "Bader charges", "method": {"name": "r²SCAN, with Bader's analysis of the density", "program": "our DFT code", "known_error": "In our tests on over 100 crystals, our DFT code's and VASP's mean charges of an element differed by 0.01 e in the median, and by about 0.3 e at most, in perchlorates, where our DFT code's match a calculation with all the electrons."}, "notes": ["Sites are numbered by element in the order of the structure's list, and are given only where an element's atoms differ by 0.05 e or more.", "A Bader charge is not an oxidation state: in a salt it's usually smaller, and in an alloy it also counts how the atoms share the space.", "Our own script averages the atoms' charges, and gives any maximum of the density on a bond between two like atoms of a non-metal or metalloid to those atoms.", "The remaining notes are on the crystal's structure and ground state.", "In a wide-gap oxide of Ti, V, Nb, Ta, Mo or W, the gap in r²SCAN is typically 0 to 15% below the measured edge of absorption, by our tests."], "values": {"mean_charges_e": {"Sr": 1.61, "Al": 2.54, "Nb": 2.81, "O": -1.47}, "charges_of_unlike_sites_e": {"O1": -1.38, "O2": -1.55, "O3": -1.63, "O4": -1.62, "O5": -1.35, "O6": -1.33, "O7": -1.32, "O8": -1.62}, "mean_basin_volumes_Å3": {"Sr": 16.8, "Al": 3.6, "Nb": 8.8, "O": 15.6}}, "structure": {"cell": {"a": 7.175, "b": 5.821, "c": 19.715, "beta": 97.55}, "sites": [["Sr", "4e", 0.0019, 0.2499, 0.3651], ["Sr", "4e", 0.2115, 0.2205, 0.5463], ["Sr", "4e", 0.3611, 0.7162, 0.7906], ["Sr", "4e", 0.4738, 0.7516, 0.0966], ["Al", "4e", 0.2321, 0.7163, 0.4428], ["Nb", "4e", 0.1609, 0.2406, 0.7111], ["O", "4e", 0.0026, 0.5108, 0.7442], ["O", "4e", 0.049, 0.7099, 0.8747], ["O", "4e", 0.1604, 0.699, 0.0219], ["O", "4e", 0.2526, 0.0844, 0.9431], ["O", "4e", 0.2885, 0.0333, 0.1617], ["O", "4e", 0.2964, 0.5097, 0.1786], ["O", "4e", 0.3212, 0.2239, 0.2948], ["O", "4e", 0.439, 0.6589, 0.9216]], "relaxed_in": "r²SCAN", "starting_structure": "a calculated one from the Materials Project"}, "ground_state": {"method": "r²SCAN", "program": "our DFT code", "energy_above_hull_meV_per_atom": 5, "magnetic_order": "none"}, "run_times": {"this_property": ["Our DFT code, r²SCAN single point with Bader charges (56 atoms, 60 k-points): 44 s on 16 vCPUs (AMD EPYC)."]}}